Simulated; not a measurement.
{"formula": "SrSb2F12", "space_group": "P-1", "property": "point defect", "of": {"defect": "Si on Sb's site"}, "method": {"name": "DD-RSH-CAM supercell at one k-point, with the atoms held where r²SCAN+rVV10 left them after a search in PBEsol, and corrected for its size", "program": "Our DFT code for the hybrid's energies, with VASP 6.6.1 for the search and the defect's orbitals, our DFT code for the band gap and the permittivities, and pydefect 0.10.1 for the correction", "known_error": "Four deep acceptors' levels were 0.4 to 1.2 eV deeper than measured. Those checks against measurement, and any on this hybrid's levels in the notes, took its energies from VASP, and weren't repeated with our DFT code's, which are used here."}, "notes": ["Charges from +1 to −1 were calculated, in a supercell of 60 atoms whose images lie 9.6 Å apart. There, at one mean-value k-point, away from Γ, VASP relaxed ten defect structures with PBEsol, and then, with r²SCAN+rVV10, the best at each charge that the defect held. A relaxation stops, often at its first step in the second functional, once it is predicted to gain under 4 meV more in the first or 8 meV in the second, and that gain is counted. One that runs out of steps may have up to 50 meV left. The size correction (after Kumagai and Oba) uses a static permittivity of 5.1 to 7.5 by axis.", "Only the nearest neighbours are listed, so longer bonds may be left out.", "In our tests on seven alkali halides, DD-RSH-CAM's gap was within 0.45 eV of the measured one in five, and 0.8 and 1.3 eV too wide in the two fluorides. So this gap may be too wide, and levels may lie nearer one edge or both than is given.", "The remaining notes are on the crystal's structure and ground state.", "The gap of a halide in r²SCAN+rVV10 is typically 25 to 35% too narrow, by our tests."], "caution": "Some of these results are doubtful; see the notes after them.", "structure": {"cell": {"a": 4.785, "b": 4.815, "c": 8.762, "alpha": 100.92, "beta": 91.37, "gamma": 97.77}, "sites": [["Sr", "1a", 0, 0, 0], ["Sb", "2i", 0.4113, 0.3062, 0.7246], ["F", "2i", 0.1704, 0.9541, 0.717], ["F", "2i", 0.1295, 0.4531, 0.8615], ["F", "2i", 0.2404, 0.4049, 0.555], ["F", "2i", 0.3559, 0.3358, 0.2115], ["F", "2i", 0.3041, 0.8594, 0.3832], ["F", "2i", 0.4425, 0.7946, 0.0872]], "relaxed_in": "r²SCAN+rVV10", "starting_structure": "a guess, made by putting other elements into another crystal's structure, and relaxing or resizing it with learned potentials"}, "values": {"host_band_gap_eV": 11.55, "stable_charges": [0, -1], "further_charges_may_be_stable": true, "transition_levels": [{"charges": "0/-1", "above_valence_band_eV": 5.26, "below_conduction_band_eV": 6.29}]}, "ground_state": {"method": "r²SCAN+rVV10", "program": "our DFT code", "energy_above_hull_meV_per_atom": 0, "magnetic_order": "none"}, "notes_on_the_results": {"notes": ["VASP then ran DD-RSH-CAM on three of the defect's structures and on the perfect cell, with the atoms held. Those are the states that were stable in r²SCAN or might become so, and the hybrid hasn't tested any other charge. The valence-band top is the perfect cell's highest level, moved by r²SCAN's step from its k-point to the true top, and the gap of 11.5 eV is DD-RSH-CAM's by our DFT code. These values leave out spin–orbit coupling, which hardly changes the ground state's gap. DD-RSH-CAM's share of exact exchange falls from 100% at short range to 45% at long range, which is the inverse of the crystal's electronic permittivity, and is half way between at 0.3 Å. Our DFT code then ran each of VASP's DD-RSH-CAM supercells again, with its own PAW files, starting from VASP's spins, and sought no other spin. The hybrid's energies and forces, the potentials for its size corrections and the perfect cell's levels are all our DFT code's. VASP's runs give only the shapes and heights of the defect's orbitals, which decide whether a state counts, and the atoms' shares of the spin.", "As the Fermi level rises through the gap, the defect's charge goes from 0 to −1. (0/−1) lies 5.26 eV above the valence-band top and 6.29 eV below the conduction-band bottom. No positive state was found to be stable in the gap (but no starting structure put a second hole into the first one's distortion).", "Counting from the valence-band top, the study from r²SCAN+rVV10's energies, in HSE06's gap of 7.2 eV, has (0/−1) at 4.11 eV. That puts (0/−1) 3.13 eV below HSE06's conduction-band bottom. That study's energy at a charge of 0 isn't plain r²SCAN's, whose self-interaction tends to spread a carrier. The trapped hole's energy is taken from its orbital, as calculated in the same structure without that carrier. That study's figures are by VASP.", "At a charge of −1, it has 6 F at 1.62 to 1.80 Å, where Sb had 6 F at 1.85 to 1.95 Å, and lies 0.3 Å off the site. At a charge of 0, with one unpaired electron and 97% of the atoms' spin on two F, it has 6 F at 1.67 to 1.73 Å, where Sb had 6 F at 1.85 to 1.95 Å, and lies 0.4 Å off the site.", "At a charge of 0, DD-RSH-CAM leaves a force of 1.5 eV/Å, net of any in the perfect cell, on an atom, so that state might gain up to some tenths of an eV by relaxing. With self-interaction taken out, the study in r²SCAN traps a hole 4.11 eV from the valence-band top, at a charge of 0. Methods can differ by half an eV or more on such a carrier, even on one structure.", "The remaining notes are on the crystal's structure and ground state.", "The crystal's relaxation moved far from the starting structure."]}, "run_times": {"this_property": ["Our DFT code, r²SCAN DFPT permittivity and Born charges with their ground state (15 atoms, 48 k-points, further k-points of its own for the field's response): 15 s on 16 vCPUs (AMD EPYC).", "Our DFT code, RPA@r²SCAN dielectric matrix at one q-point with its ground state (15 atoms, 4 k-points, 818 empty bands, 150 eV screening cutoff): 12 s on 16 vCPUs (AMD EPYC).", "Our DFT code, DD-RSH-CAM single point (15 atoms, 32 k-points): 45 s on 16 vCPUs (AMD EPYC).", "Our DFT code, DD-RSH-CAM's screened stand-in single point with band energies (15 atoms, 32 k-points, bands at 3 k-points): 62 s on 16 vCPUs (AMD EPYC).", "Our DFT code, r²SCAN single point (15 atoms, 48 k-points): 12 s on 4 vCPUs (AMD EPYC).", "Our DFT code, r²SCAN single point (15 atoms, 216 k-points): 10 s on 16 vCPUs (AMD EPYC).", "Our DFT code, r²SCAN single point with band energies (15 atoms, 48 k-points, bands at 175 k-points): 14 s on 16 vCPUs (AMD EPYC).", "Our DFT code, r²SCAN single point with band energies (15 atoms, 48 k-points, bands at 15 k-points): 13 s on 4 vCPUs (AMD EPYC).", "Our DFT code, HSE06 single point with band energies (15 atoms, 32 k-points, bands at 3 k-points): 63 s on 16 vCPUs (AMD EPYC).", "Our DFT code, r²SCAN single point with band energies (15 atoms, 96 k-points, bands at 4 k-points): 14 s on 4 vCPUs (AMD EPYC).", "Our DFT code, r²SCAN DFPT Γ-point phonons, permittivity and Born charges with their ground state (15 atoms, 48 k-points, further k-points of its own for the field's response): 33 s on 16 vCPUs (Intel Xeon).", "pydefect, finite-size charge corrections, 20 runs: 2 to 4 s each on 4 vCPUs (AMD EPYC), summing to 44 s.", "Our DFT code, DD-RSH-CAM single point of a supercell, 4 runs (60 atoms, 1 k-point): from 2.2 min to 11 min (spin-polarised) on 4 vCPUs (Intel Xeon), summing to 24 min.", "Its runs, timed or not, include those on the perfect crystal, and the semilocal search for the defect's structures."]}}